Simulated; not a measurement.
{"formula": "YCrTeO6", "space_group": "P-31c", "property": "vacancy", "of": {"defect": "O vacancy", "charge": 0}, "method": {"name": "r²SCAN+U (U = 1 eV on Cr) supercell, relaxed in a fixed cell", "program": "dft", "known_error": ""}, "notes": ["It is in an antiferromagnetic supercell of 72 atoms that repeats every 10.2 Å.", "With a U, the energy of elemental O has a shift that is fitted to measured formation enthalpies.", "In the compound the chemical potential of O is at most its element's, and wherever it is lower, the vacancy costs less by as much.", "Only the neutral defect was calculated, though in a crystal with a gap a charged one may cost less.", "The values leave out spin–orbit coupling.", "The remaining notes are on the crystal's structure and ground state.", "In our tests on oxides, the gap in r²SCAN with a U missed measured ones by 0.5 eV on average, and was about as often too wide as too narrow.", "r²SCAN+U can choose the wrong magnetic order, or give one to a crystal that really has none."], "caution": "Some of these results are doubtful; see the notes after them.", "values": {"formation_energy_with_its_atom_put_in_its_element_eV": 3.89, "element_as": "O₂'s fitted energy", "change_of_net_moment_muB": 0.0}, "structure": {"cell": {"a": 5.121, "c": 9.728}, "sites": [["Y", "2b", 0, 0, 0], ["Cr", "2c", "1/3", "2/3", 0.25], ["Te", "2d", "2/3", "1/3", 0.25], ["O", "12i", 0.009, 0.3655, 0.6403]], "relaxed_in": "r²SCAN+U (U = 1 eV on Cr)", "starting_structure": "a calculated one from the Materials Project"}, "ground_state": {"method": "r²SCAN+U", "program": "dft", "energy_above_hull_meV_per_atom": 0, "magnetic_order": "antiferromagnetic"}, "notes_on_the_results": {"notes": ["A magnetic order or a slight distortion makes its O atoms unlike, and this is the cheapest that was calculated.", "Relaxing moves the nearest atoms: 1 Te by 0.17 Å inwards; 1 Cr by 0.09 Å outwards; 1 Y by 0.21 Å outwards.", "The crystal's gap in r²SCAN+U is 3.23 eV, and the vacancy leaves 1.0 electrons in it, about 0.3 eV above the valence band, and 1.0 empty states in it, about 2.6 eV above the valence band.", "Taken as a simple anion's, the vacancy frees two electrons. A U can hold them on single atoms, so relaxations were started with them on chosen atoms, and with none chosen. In the lowest, no single atom with a U takes up much of them. Every start ended in that state. Other placements may be lower.", "A learned potential (PET-OMat) gave DFT its first guesses, and found no other low minimum by pushing the atoms around this vacancy. Also relaxed: another O, at the same energy (its largest move is Y's 0.22 Å and its highest filled level lies about 0.3 eV above the valence band); a third O, 0.01 eV higher (its largest move is Y's 0.20 Å and its highest filled level lies about 0.3 eV above the valence band).", "The remaining notes are on the crystal's structure and ground state.", "Learned potentials relaxed some other structures of this formula and put them higher, and DFT didn't calculate them, so one may still be lower."]}, "run_times": {"this_property": ["The learned potential PET-OMat, relaxations of a supercell with a vacancy (71 atoms, 3 defect positions): 95 s on 16 vCPUs (AMD EPYC).", "r²SCAN+U relaxation in a fixed cell, 10 runs (9 k-points, spin-polarised): from 60 s (71 atoms, 6 steps) to 1.8 min (71 atoms, 7 steps) on 16 vCPUs (AMD EPYC), summing to 14 min.", "r²SCAN+U single point, 5 runs (spin-polarised): from 16 s (36 atoms, 18 k-points) to 1.8 min (71 atoms, 3×3×3 k-mesh) on 16 vCPUs (AMD EPYC), summing to 5.8 min.", "Together these used 5.8 vCPU-hours.", "Its runs, timed or not, include those on the perfect crystal, but not any shared ones behind its element's energy."]}}